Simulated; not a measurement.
{"formula": "Fe12As5", "space_group": "R32", "property": "plasma frequency and Fermi velocity", "method": {"name": "r²SCAN", "program": "The DFT code and BoltzTraP2 26.3.1", "known_error": "In our tests on 28 metals, its plasma frequencies missed the measured ones by 13% in the median and were mostly too high, most of all in the magnets Fe and FeSn, at 1.7 and 2.6 times the measured."}, "notes": ["BoltzTraP2 interpolated the bands from 288 irreducible k-points. The sums over the Fermi surface are at 300 K, without spin–orbit coupling. The plasma frequency is Drude's, unscreened. All electrons are taken to have one mean free path λ, which isn't calculated. Correlations that make electrons heavier are left out.", "These are the figures of the magnetic order that is given, and can change much with that order.", "The remaining notes are on the crystal's structure and ground state.", "r²SCAN puts the magnetic metals Cr, Fe and Co too low in energy beside many of their compounds, so one that has been made can seem unstable, most of all where that element is among its competing phases.", "r²SCAN can give a metal moments that are too large, or that the real one lacks, and can choose the wrong order."], "structure": {"cell": {"a": 6.783, "c": 16.659}, "sites": [["Fe", "3a", 0, 0, 0], ["Fe", "6c", 0, 0, 0.3851], ["Fe", "9e", 0.7621, 0, 0.5], ["Fe", "18f", 0.0175, 0.2695, 0.7541], ["As", "6c", 0, 0, 0.1415], ["As", "9d", 0.6549, 0, 0]], "relaxed_in": "r²SCAN", "starting_structure": "a measured one from the Crystallography Open Database"}, "values": {"plasma_frequency_eV": 1.52, "rms_fermi_velocity_1e5_m_per_s": 1.72, "resistivity_times_mean_free_path_1e-16_ohm_m2": 43.9, "lowest_plasma_frequency_eV": 1.24, "highest_plasma_frequency_eV": 1.97, "resistivity_times_mean_free_path_along_best_axis_1e-16_ohm_m2": 29.5, "resistivity_times_mean_free_path_along_worst_axis_1e-16_ohm_m2": 58.2, "spin_polarisation_of_current_percent": 41}, "ground_state": {"method": "r²SCAN", "program": "dft", "energy_above_hull_meV_per_atom": 72, "magnetic_order": "ferrimagnetic"}, "notes_on_the_results": {"notes": ["The plasma frequency is 1.24 eV in the ab plane and 1.97 along c, with a root mean square of 1.52.", "The resistivity times λ is 58.2 × 10⁻¹⁶ Ω m² in the ab plane and 29.5 along c, with a harmonic mean of 43.9.", "The mean plasma frequency is 1.28 eV for the majority spin and 0.83 eV for the minority spin, which add in squares. In these sums the two spins have 0.12 and 0.27 states per eV and atom, with root-mean-square velocities of 2.60 and 1.13 × 10⁵ m/s. With one relaxation time, the current's spin polarisation is 41%, in favour of the majority spin."]}, "run_times": {"this_property": ["r²SCAN single point with band energies, 7 runs (17 atoms, 432 k-points, spin-polarised): from 50 s (bands at 160 k-points) to 2.0 min (bands at 288 k-points) on 16 vCPUs (AMD EPYC), summing to 9.3 min.", "BoltzTraP2, band interpolation and Boltzmann transport, 3 runs (17 atoms): from 4 s (14 bands, 44 irreducible k-points) to 6 s (15 bands, 288 irreducible k-points) on 4 vCPUs (AMD EPYC), summing to 14 s.", "Together these used 2.5 vCPU-hours."]}}